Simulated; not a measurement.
{"formula": "La2CuPtO6", "space_group": "C2/m", "property": "relaxed structure and formation energy", "method": {"name": "r²SCAN+U (U = 3 eV on Cu)", "program": "dft", "known_error": "On oxides, oxysalts and halides of mono- and divalent Cu in our tests, each left out of the fit of its elements' energies, it missed measured formation enthalpies by 0.02 eV per atom on average. Its competing phases and elements may have used any of our builds. Put on one zero, their energies agreed within 0.13 meV per atom in nine of ten, but about one magnetic run in fifty ended in another state."}, "notes": ["The values with spin–orbit coupling rest on a further run, with no atom moved and the spins started along c. All the others leave it out.", "The hull is built from a list of measured and predicted phases of these elements, in the same method. Most of those were relaxed by a learned potential and then loosely by DFT, which in a few left the potential's cell as it was.", "The energies of the metals with a U, and of O₂, F₂ and Cl₂, each have a shift that is fitted to measured formation enthalpies.", "A label such as O1 counts that element's sites, in the structure's order.", "The formation energy is relative to double hcp La, Cu's fitted energy, fcc Pt and O₂'s fitted energy.", "Its gap is called direct or indirect in the zone of the magnetic cell, which is twice as large as the crystal's primitive cell and folds its bands.", "In our tests on ten oxides and oxychlorides of divalent Cu, the gap in r²SCAN with a U missed measured ones by 0.4 eV on average, and was from 1.0 too narrow to 0.4 too wide.", "r²SCAN+U can choose the wrong magnetic order, or give one to a crystal that really has none.", "Where Cu is beyond divalent, the gap and the moments can be false: r²SCAN with a U gave both to LaCuO₃, whose films are paramagnetic metals (Wang et al., arXiv:2504.07369, 2025)."], "caution": "Some of these results are doubtful; see the notes after them.", "values": {"formation_energy_eV_per_atom": -2.337, "energy_above_hull_meV_per_atom": 10, "band_gap_eV": 1.26, "gap_is_direct": false, "least_direct_gap_eV": 1.38, "density_g_per_cm3": 8.31, "volume_Å3_per_atom": 12.63, "magnetic_order": "antiferromagnetic", "kind_of_order_is_decided_in_this_method": true, "net_moment_μB_per_formula_unit": 0.0, "formation_energy_with_spin_orbit_eV_per_atom": -2.347, "band_gap_with_spin_orbit_eV": 1.21, "dimensions_of_bonding": 3, "is_polar": false, "nearest_neighbours_Å": {"Cu–O": 1.97, "Pt–O": 2.02, "La–O": 2.36}, "neighbours": {"La": "7 O (1 at 2.36, 4 at 2.48 and 2 at 2.77 Å) [3 more O at 3.19 to 3.22 Å]", "Cu": "6 O (4 at 1.97 and 2 at 2.29 Å) [CuO₆ octahedron, uneven bonds, angles 85 to 95°]", "Pt": "6 O (4 at 2.02 and 2 at 2.03 Å) [PtO₆ octahedron, angles 84 to 96°]", "O1": "1 Pt at 2.03 Å, 1 Cu at 2.29 Å and 3 La (1 at 2.36 and 2 at 2.77 Å)", "O2": "1 Cu at 1.97 Å, 1 Pt at 2.02 Å (Cu–O–Pt 152°) and 2 La at 2.48 Å"}, "shortest_distances_of_other_pairs_Å": {"La–Cu": 3.4, "La–Pt": 3.44, "La–La": 3.77, "Cu–Pt": 3.87}, "lowest_mixture_of_other_formulas": [{"formula": "La5Pt2O12", "space_group": "C2/m", "share_of_atoms": 0.633, "formation_energy_eV_per_atom": -2.815, "structure_is_from": "Alexandria"}, {"formula": "CuO", "space_group": "C2/c", "share_of_atoms": 0.2, "formation_energy_eV_per_atom": -0.813, "structure_is_from": "the Materials Project"}, {"formula": "La2Pt2O5", "space_group": "P4_2/m", "share_of_atoms": 0.086, "formation_energy_eV_per_atom": -2.462, "structure_is_by_analogy": true}, {"formula": "La3Pt3O11", "space_group": "Pn-3", "share_of_atoms": 0.081, "formation_energy_eV_per_atom": -2.187, "structure_is_from": "the Materials Project"}], "energy_above_that_mixture_meV_per_atom": -4}, "structure": {"cell": {"a": 9.981, "b": 5.413, "c": 5.542, "beta": 122.47}, "sites": [["La", "4i", 0.2521, 0, 0.7653], ["Cu", "2a", 0, 0, 0], ["Pt", "2d", 0, 0.5, 0.5], ["O", "4i", 0.2649, 0, 0.3529], ["O", "8j", 0.0583, 0.2496, 0.8121]], "relaxed_in": "r²SCAN+U (U = 3 eV on Cu)", "before_relaxation": {"source": "a calculated one from the Alexandria database", "space_group": "C2/m", "cell": {"a": 10.199, "b": 5.43, "c": 5.551, "beta": 121.79}, "sites": [["La", "4i", 0.252, 0, 0.7676], ["Cu", "2a", 0, 0, 0], ["Pt", "2d", 0, 0.5, 0.5], ["O", "4i", 0.2683, 0, 0.3612], ["O", "8j", 0.0645, 0.2484, 0.8197]]}}, "notes_on_the_results": {"notes": ["DFT reaches this structure both by itself and after a learned potential has taken the relaxation's first steps. No distortion of lower symmetry was looked for, except any that an order of spins or orbitals brings, so the crystal may be unstable against one.", "Through its 7 O, La shares edges with 4 La, 3 Cu and 3 Pt, and corners with 2 La, 1 Cu and 1 Pt. Through its 6 O, Cu shares edges with 6 La, and corners with 2 La and 6 Pt. Through its 6 O, Pt shares edges with 6 La, and corners with 2 La and 6 Cu.", "The crystal lies 10 meV per atom above another structure of this formula, one built by analogy with a form of La₂CuSnO₆, in space group P2_1/m. That structure has a formation energy of −2.348 eV per atom and 12.6 Å³ per atom, and is listed with 40 atoms in its primitive cell. On its own mesh of k-points, that structure's gap is 1.2 eV in r²SCAN+U (a full calculation may find another magnetic order, and a gap that differs by about 1 eV).", "Occupations of the d shells' natural orbitals, out of 1 for each spin, with U = 3 eV on Cu: Cu, majority 1.00 × 3, 0.98 × 2 and minority 1.00 × 2, 0.99, 0.98, 0.35.", "The electrons with a U may settle in several states, and this is the lowest that a search found in this cell."]}, "run_times": {"relaxation_and_ground_state": ["The learned potential PET-MAD, first guess at the structure, which DFT may not use (10 atoms): 12 s on 4 vCPUs (AMD EPYC).", "r²SCAN+U single point, 7 runs: from 11 s (10 atoms, 72 k-points, spin-polarised) to 22 s (20 atoms, 24 k-points, spin-polarised, light settings) on 4 vCPUs (AMD EPYC), summing to 1.7 min.", "r²SCAN+U single point, 15 runs (spin-polarised): from 9 s (10 atoms, 150 k-points, light settings) to 43 s (40 atoms, 48 k-points, light settings) on 16 vCPUs (AMD EPYC), summing to 3.9 min.", "r²SCAN+U search for the lowest filling of the orbitals, 3 runs (spin-polarised, light settings): from 16 s (20 atoms, 12 k-points) to 81 s (10 atoms, 3×3×3 k-mesh) on 4 vCPUs (AMD EPYC), summing to 1.9 min.", "r²SCAN+U relaxation, 6 runs (spin-polarised): from 13 s (10 atoms, 72 k-points, 6 steps) to 75 s (20 atoms, 196 k-points, 4 steps) on 16 vCPUs (AMD EPYC), summing to 3.3 min.", "r²SCAN+U single point with band energies, 4 runs (20 atoms, spin-polarised): from 14 s (24 k-points, bands at 14 k-points) to 58 s (196 k-points, bands at 145 k-points) on 16 vCPUs (AMD EPYC), summing to 2.7 min.", "r²SCAN+U+SOC single point with band energies (20 atoms, 24 k-points, bands at 14 k-points): 36 s on 16 vCPUs (AMD EPYC).", "Together these used 3.0 vCPU-hours."]}}